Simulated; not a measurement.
{"formula": "AuIrS2", "space_group": "P6_3/mmc", "property": "elastic stiffness", "method": {"name": "r²SCAN, from the stresses under strains of about 1% with the atoms relaxed, at 0 K", "program": "dft", "known_error": "In our tests of r²SCAN on semiconductors and insulators without moments, the bulk modulus was typically 6% from the measured one (167 crystals), and the shear modulus 4%, mostly too high (57)."}, "notes": ["The constants are the independent ones, in Voigt's notation, with x along a and y in the plane of a and b.", "The first three moduli are a polycrystal's, as Hill's means of Reuss's and Voigt's bounds, and they give the sound speeds and the Debye temperature. The hydrostatic bulk modulus is a single crystal's, in the limit of zero pressure. The minimum conductivity is Cahill's estimate of what vibrations alone would carry in the same solid fully disordered, at high temperature, and isn't the crystal's.", "An elastically stable crystal can still have unstable vibrations.", "The values leave out spin–orbit coupling.", "The remaining notes are on the crystal's structure and ground state.", "The gap in r²SCAN is typically 20 to 30% too narrow, by our tests."], "caution": "Some of these results are doubtful; see the notes after them.", "structure": {"cell": {"a": 3.58, "c": 13.851}, "sites": [["Au", "2c", "1/3", "2/3", 0.25], ["Ir", "2a", 0, 0, 0], ["S", "4f", "1/3", "2/3", 0.0837]], "relaxed_in": "r²SCAN", "starting_structure": "a calculated one from the Alexandria database"}, "values": {"bulk_modulus_GPa": 130, "shear_modulus_GPa": 40.4, "young_modulus_GPa": 110, "poisson_ratio": 0.36, "elastically_stable": true, "elastic_constants_GPa": {"C11": 179, "C12": 72.8, "C13": 97.1, "C33": 337, "C44": 20.2}, "density_g_per_cm3": 9.79, "hydrostatic_bulk_modulus_GPa": 123, "bulk_modulus_bounds_GPa": [123, 137], "shear_modulus_bounds_GPa": [33.6, 47.2], "universal_anisotropy_index": 2.1, "bulk_over_shear_modulus": 3.21, "young_moduli_along_x_y_z_GPa": [138, 138, 262], "linear_compressibilities_along_x_y_z_per_TPa": [3.63, 3.63, 0.87], "longitudinal_sound_speed_km_per_s": 4.33, "transverse_sound_speed_km_per_s": 2.03, "mean_sound_speed_km_per_s": 2.29, "debye_temperature_K": 254, "minimum_lattice_thermal_conductivity_W_per_m_K": 0.65}, "ground_state": {"method": "r²SCAN", "program": "dft", "energy_above_hull_meV_per_atom": 0, "magnetic_order": "none"}, "notes_on_the_results": {"notes": ["The crystal is so anisotropic that its polycrystal's shear modulus, and what follows from that, is only a rough guide."]}, "run_times": {"this_property": ["r²SCAN relaxation in a fixed cell for the elastic constants, 3 runs (8 atoms, 192 k-points): from 8 s (1 step) to 13 s (3 steps) on 4 vCPUs (AMD EPYC), summing to 33 s.", "r²SCAN relaxation in a fixed cell for the elastic constants, 2 runs (8 atoms, 192 k-points, 4 steps): 10 to 12 s each on 16 vCPUs (AMD EPYC).", "Together these used 8.1 vCPU-minutes."]}}